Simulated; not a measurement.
{"property": "adsorption energy", "adsorbate": "AlMe2(OiPr)", "adsorbate_name": "isopropoxodimethylaluminium", "adsorbate_formula": "C5H13AlO", "surface": "Ir(111), with a quarter layer of O in fcc hollows (2×2)", "series": ["Adsorption of compounds of Al on Ir(111), with a quarter layer of O in fcc hollows (2×2), changing the ligands", "Adsorption of AlMe2(OiPr) on metals with adsorbed O, changing the metal, with its usual cover of O"], "definition": "The energy of the slab with one adsorbate, less those of the relaxed clean slab and the free adsorbate, so that a negative one means binding. It has no zero-point, thermal or spin–orbit term.", "method": "Plane-wave PAW DFT, with a dipole correction and Gaussian smearing of 0.2 eV, extrapolated to none. r²SCAN+rVV10 relaxed the slabs at a cutoff of 570 eV with a shifted 2×2 mesh, and their energies are single points with a shifted 3×3 mesh. rev-vdW-DF2 and vdW-DF2 each relaxed the lowest structure and its references again, with no search of its own (so a looser form may be lower in it) and with the slab scaled to its own lattice, at 510 eV (570 for vdW-DF2). The free adsorbate is in a box, at Γ with 0.01 eV of smearing, relaxed from a conformer that the learned potential OrbMol chose. The DFT code's cutoffs are the middle of a smooth edge, and its single points have its search for lower electronic states. The slab's runs have no spin.", "slab": "The slab was cut from the bulk crystal, with 4 atomic layers. The lowest 2 are held at the bulk's places. Its cell has 64 Ir and 4 O, and one adsorbate on one side, which is 0.98 per nm².", "search": "The learned potential PET-MAD with D3 and another learned potential proposed poses from 240 starts and 48 further moves. DFT took a few steps in 13 trials, and went on to relax 5. The search was for the whole molecule, and didn't look for its reactions, whose products may lie much lower. Starts were put in contact, so a barrier may lie between the gas and a structure here.", "known_errors": "This sort of face wasn't checked against measurements. On others r²SCAN+rVV10 mostly bound small adsorbates too strongly, with mean errors of 23% for atoms, radicals and CO on bare metals, 31% for other molecules there and 41% on bare conducting compounds. Against the RPA on its own structures, on Cu, Ru, Mo and TiN, r²SCAN+rVV10 bound molecules more strongly by 0.42 eV on average (44%, in 38 cases), and atoms and radicals by 0.45 eV (12%, in 17). rev-vdW-DF2 did so by 21% and 13%. In 70 random cases, two searches that were at least as thorough as this one differed by over 0.05 eV in five (by up to 1.2 eV, or about 50%), and in a sixth only one of them found a minimum with the molecule whole. So a lower structure is missed in a few per cent or more. In 25 cases, 1.3 to 2 times the area moved the energy by 0.02 eV on average (1%), and 0.19 at most. On ten metallic faces two more held layers moved CO's and O's energies by 0.06 eV on average (2%), and by 0.13 at most. ", "notes": ["The energies count from a single molecule, but its vapour can be largely dimers or larger clusters, from which it would bind less strongly."], "adsorption_energy_eV": {"r²SCAN+rVV10": -2.42, "rev-vdW-DF2": -2.03, "vdW-DF2": -1.65}, "agreement": "The 3 functionals agree on the sign. They span 0.77 eV, or 32% of r²SCAN+rVV10's value.", "lower_product_from_another_start": {"about": "So in r²SCAN+rVV10 the whole adsorbate is at best metastable. The barrier to this wasn't calculated and may be high, and other products may lie lower.", "binding": "It is split into C4H10AlO (bonded to the surface's Ir and O) and CH3 (bonded to the surface's O). Within the adsorbate 1 Al–C bond opened. Within the slab 2 Ir–O bonds opened.", "energy_from_the_same_zero_eV": {"r²SCAN+rVV10": -3.53, "rev-vdW-DF2": -3.12, "vdW-DF2": -2.22}}, "log10_of_the_desorption_rate_per_s": {"about": "Only an estimate, which takes the binding energy for the barrier. Its prefactor of 1e16 per second is assumed, and could be off by two or three powers of ten. Each 0.1 eV of error in the energy is about another, and r²SCAN+rVV10 mostly binds too strongly, so the true rate is probably higher, and may lie outside the range. A reaction may come first.", "150 °C": {"r²SCAN+rVV10": -13, "range_over_the_functionals": [-13, -4]}, "300 °C": {"r²SCAN+rVV10": -5, "range_over_the_functionals": [-5, 1]}}, "in_r²SCAN+rVV10": {"geometry": {"about": "A bond here is a distance within 0.4 Å of the sum of two covalent radii, or 0.3 Å with H.", "binding": "Its Al is bonded to 1 O of the surface; its O is bonded to 1 Ir of the surface.", "bonds_to_the_surface": {"adsorbate Al (which had bonds to 2 C and 1 O) to surface O (which had bonds to 3 Ir)": {"ang": [1.86], "bond_index_ICOBI": [0.48]}, "adsorbate O (which had bonds to 1 C and 1 Al) to surface Ir": {"ang": [2.13], "bond_index_ICOBI": [0.34]}}, "height_of_its_lowest_O_over_the_outermost_O_ang": 0.92, "its_most_changed_bonds_free_and_adsorbed_ang": {"Al–O": [[1.698, 1.872]], "C–O": [[1.416, 1.466]], "Al–C": [[1.94, 1.962], [1.949, 1.96]]}, "largest_move_in_the_slab_but_for_H_ang": {"O": 0.12}, "shortest_distance_to_its_periodic_images_ang": 4.66}, "parts_of_the_energy_eV": {"straining_the_slab": 0.27, "straining_the_adsorbate": 0.93, "between_its_periodic_images_without_the_slab": -0.01, "joining_the_two_in_those_shapes": -3.61}, "rVV10's_term_within_the_whole_eV": -0.76, "bader_charges_e": {"net_on_the_adsorbate's_atoms": 0.27, "at_its_closest_bonds_before_and_after": {"adsorbate Al (which had bonds to 2 C and 1 O)": [2.4, 2.45], "surface O (which had bonds to 3 Ir)": [-0.83, -1.14], "adsorbate O (which had bonds to 1 C and 1 Al)": [-1.43, -1.24], "surface Ir": [-0.06, 0.2]}}, "dipole_of_the_free_adsorbate_debye": 0.88, "work_function_clean_and_covered_eV": [5.76, 5.31], "d_band_centre_of_the_clean_site_from_the_fermi_level_eV": {"Ir": -2.27}, "other_relaxed_structures": [{"binding": "Its Al is bonded to 1 O of the surface; its O is bonded to 1 Ir of the surface. Within the slab 2 Ir–O bonds opened and 2 Ir–O bonds formed.", "closest_bonds": ["adsorbate Al (which had bonds to 2 C and 1 O) to surface O (which had bonds to 3 Ir), 1.84 Å", "adsorbate O (which had bonds to 1 C and 1 Al) to surface Ir (which had 1 O among its neighbours), 2.14 Å"], "energy_from_the_same_zero_eV": -2.3}], "structure": {"about": "In Å, from the slab's nearest atom, with z along the outward normal.", "cell_ang": [[10.844, 0.0, 0.0], [-5.422, 9.391, 0.0], [0.0, 0.0, 32.0]], "adsorbate": ["Al 0.84 -0.50 1.59", "C -0.45 -1.76 2.37", "H -0.34 -1.88 3.45", "H -0.40 -2.75 1.92", "H -1.47 -1.38 2.20", "C 1.30 1.22 2.40", "H 0.47 1.92 2.25", "H 2.19 1.67 1.96", "H 1.47 1.16 3.48", "C 2.69 -3.03 2.64", "C 3.33 -1.95 1.78", "C 3.98 -0.87 2.62", "O 2.34 -1.37 0.87", "H 3.47 -3.55 3.19", "H 2.16 -3.75 2.02", "H 1.99 -2.60 3.36", "H 4.08 -2.41 1.14", "H 4.36 -0.05 2.00", "H 3.28 -0.46 3.35", "H 4.82 -1.30 3.16"], "nearest_atoms_of_the_slab": ["O 0.00 0.00 0.00", "Ir 2.61 -1.51 -1.24", "O 5.36 0.05 -0.07", "O 2.63 -4.67 -0.07", "Ir 4.05 -3.85 -1.28", "Ir 5.36 -1.58 -1.28", "Ir -0.10 -1.61 -1.33", "Ir 1.34 0.89 -1.33", "Ir 3.95 0.87 -1.29", "Ir 1.22 -3.86 -1.29", "Ir -1.39 -3.85 -1.28", "Ir 2.64 3.12 -1.28", "O -2.78 -4.65 -0.06", "Ir -2.78 -1.52 -1.35", "Ir 6.65 -3.84 -1.27", "Ir -0.07 3.17 -1.35"]}}, "as_the_other_functionals_relaxed_it": {"rev-vdW-DF2": {"lattice_longer_by_percent": 0.6, "bond_from_its_Al_to_O_ang": 1.88}, "vdW-DF2": {"lattice_longer_by_percent": 4.0, "bond_from_its_Al_to_O_ang": 1.9}}, "orbital_levels_from_the_vacuum_eV": {"about": "An empty level within 1.2 eV of the vacuum is left out.", "r²SCAN+rVV10": {"free_adsorbate": {"highest_filled": -6.43}}}, "runs_below": "They are those on the slab with its adsorbate, and any that ran out of memory. The references' had like inputs, and are left out with their warnings. The first steps were stopped after six on purpose, which the DFT code can call a failure.", "run_times": ["run in the DFT code that needed more memory: 39 s on 8 vCPUs (AMD EPYC).", "relaxations with a learned potential, and not DFT (88 atoms): 22 s on one shared H100.", "search for poses with the learned potential PET-MAD-S 1.6.0 and D3 (88 atoms): 1,529 s on 16 vCPUs (AMD EPYC).", "r²SCAN+rVV10 first steps from several poses in the DFT code, 4 runs (88 atoms): 953 to 1,561 s each on 8 vCPUs (AMD EPYC, Intel Xeon).", "r²SCAN+rVV10 relaxation, 5 runs (88 atoms): 791 to 1,791 s each on 8 vCPUs (AMD EPYC, Intel Xeon).", "r²SCAN+rVV10 single point, 3 runs (88 atoms): 200 to 1,435 s each on 16 vCPUs (AMD EPYC, Intel Xeon).", "rev-vdW-DF2 relaxation, 2 runs (88 atoms): 792 to 915 s each on 8 vCPUs (Intel Xeon).", "rev-vdW-DF2 single point, 2 runs (88 atoms): 138 to 149 s each on 16 vCPUs (Intel Xeon).", "vdW-DF2 relaxation, 2 runs (88 atoms): 521 to 1,338 s each on 8 vCPUs (AMD EPYC, Intel Xeon).", "vdW-DF2 single point, 2 runs (88 atoms): 136 to 141 s each on 16 vCPUs (Intel Xeon)."]}